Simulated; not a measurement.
{"formula": "Cu5(SeO3)4Cl2", "space_group": "P2_1/c", "property": "a calculation that gave no result", "of": {"calculation": "magnetocrystalline anisotropy", "settings": {"functional": "r2SCAN", "self-consistent": false}}, "method": {"name": "magnetocrystalline anisotropy, for the crystal as relaxed in r²SCAN+U (U = 3 eV on Cu)", "program": "dft"}, "notes": ["The remaining notes are on the crystal's structure and ground state.", "In our tests on ten oxides and oxychlorides of divalent Cu, the gap in r²SCAN with a U missed measured ones by 0.4 eV on average, and was from 1.0 too narrow to 0.4 too wide.", "r²SCAN+U can choose the wrong magnetic order, or give one to a crystal that really has none."], "structure": {"cell": {"a": 10.939, "b": 8.323, "c": 7.563, "beta": 90.82}, "sites": [["Cu", "2a", 0, 0, 0], ["Cu", "4e", 0.1324, 0.1283, 0.6587], ["Cu", "4e", 0.3584, 0.5034, 0.9234], ["Se", "4e", 0.1214, 0.6867, 0.8347], ["Se", "4e", 0.3197, 0.0962, 0.0054], ["Cl", "4e", 0.4632, 0.6188, 0.1578], ["O", "4e", 0.002, 0.7335, 0.4593], ["O", "4e", 0.0223, 0.5358, 0.7607], ["O", "4e", 0.1974, 0.0339, 0.8817], ["O", "4e", 0.2, 0.5933, 0.9998], ["O", "4e", 0.2809, 0.2114, 0.5652], ["O", "4e", 0.2851, 0.511, 0.689]], "relaxed_in": "r²SCAN+U (U = 3 eV on Cu)", "starting_structure": "a measured one from the Crystallography Open Database"}, "ground_state": {"method": "r²SCAN+U", "program": "dft", "energy_above_hull_meV_per_atom": 0, "magnetic_order": "antiferromagnetic"}, "notes_on_the_results": {"notes": ["The anisotropy is not settled, since second variation couldn't be solved, and self-consistent runs alone aren't made for an order of so low a symmetry. The finest k-mesh has 18 points, with a smearing of 0.05 eV."]}, "run_times": {"this_calculation": ["r²SCAN single point with force-theorem magnetic anisotropy, stopped by an error (46 atoms, 18 k-points, spin-polarised): 3.9 min on 16 vCPUs (Intel Xeon).", "r²SCAN single point (46 atoms, 18 k-points, spin-polarised): 45 s on 16 vCPUs (AMD EPYC).", "pymatgen, Ewald sums of magnetic dipoles: 1 s on 4 vCPUs (Intel Xeon).", "Together these used 75 vCPU-minutes."]}}